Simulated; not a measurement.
{"formula": "SnO", "space_group": "P4/nmm", "property": "a dopant's or impurity's charge states, levels and formation energy", "of": {"defect": "Mo on Sn's site"}, "series": ["Guests on Sn's site in SnO (P4/nmm)", "Mo on Sn's site in different crystals"], "results": {"r²SCAN+rVV10": {"method": {"name": "r²SCAN+rVV10 supercell at one k-point, searched from several starting structures in PBEsol, corrected for its size, and set against HSE06's band edges, with the energies of the states that are stable or nearly so from a larger supercell of 100 atoms at four k-points", "program": "VASP 6.6.1 for the supercells and the alignment of the band edges, and our DFT code for the host's permittivities, gap in HSE06 and competing phases, with our own scripts for the search, the relaxations and the size correction", "known_error": "As it's run here, against 33 measured levels of 4d and 5d metals on a site (21 in Si or Ge), this method was 0.18 eV off on average, or 14% of the gap (35% at worst), and mostly too high, where guessing mid-gap is 26% off. Any that it didn't find in the gap (5) count as at its edge. That passed our mark. For impurities of all sorts it missed our pass mark in Ge, since it lacked over a fifth of the levels and it often mistook the change from one guest to another: 29 levels were 24% of the gap off on average, and mostly too high. The tests of the method as it's run here weren't blind: the calculation, and our rules for which values count, were refined after results on those cases had been seen, though nothing was fitted to them. Formation energies were checked only for 8 interstitial 3d metals in Si, and were 0.43 eV (16%) from measured ones on average, and mostly too low.", "formation_energies": "They are VASP's, all lowered by 0.02 eV, which is our DFT code's difference from it on single points at a charge of +1, each with its own elements. That is because VASP's PAW files here are lighter."}, "values": {"host_band_gap_in_HSE06_eV": 0.27, "stable_charges": [1, 0], "transition_levels": [{"charges": "+1/0", "above_valence_band_eV": 0.2, "below_conduction_band_eV": 0.07}], "formation_energy_with_fermi_level_at_valence_band_top_eV": {"+2": 2.65, "+1": 2.44, "0": 2.64, "-1": 3.46}, "formation_energy_with_fermi_level_in_mid_gap_eV": 2.58, "growth_for_these_energies": {"favours_the_defect": "most", "chemical_potentials_from_elements_at_0_K_eV": {"Mo": -0.61, "Sn": 0.0}, "in_equilibrium_with": ["the phases into which the crystal would decompose, in its place", "solid SnO₂ from the Materials Project", "solid MoO₂ from the Materials Project"]}, "unpaired_electrons": {"+1": 3, "0": 4}}, "bader_charges": {"method": "Bader's partition of r²SCAN+rVV10's density in our DFT code, on VASP's structures and spins, in units of e. They are usually much smaller than formal charges.", "by_the_cell's_charge": {"+1": {"guest": 1.63, "atom_that_it_replaces": 1.33, "nearest_neighbours": [{"element": "O", "count": 4, "mean_charge": -1.28, "in_the_perfect_crystal": -1.33}]}, "0": {"guest": 1.33, "atom_that_it_replaces": 1.33, "nearest_neighbours": [{"element": "O", "count": 4, "mean_charge": -1.31, "in_the_perfect_crystal": -1.33}]}}}, "second_code": {"method": "Our DFT code repeated the stable states in r²SCAN+rVV10 as single points on VASP's structures and spins, with its own PAW files and its own energies of the elements. It then searched each for a lower electronic state, with the spin free and the atoms held. The structures, the band edges, any change in a larger supercell and any hydrogen-like estimate are taken from the first calculation, so those aren't checked.", "levels_above_valence_band": {"(+1/0)": {"VASP_eV": 0.2, "dft_eV": 0.2, "difference_as_percent_of_the_gap": 2.2}}, "formation_energy_from_the_elements_in_mid_gap": {"VASP_eV": 1.98, "dft_eV": 1.97, "difference_as_percent": -0.9}, "search_by_charge": {"+1": "It found no state more than 0.05 eV lower.", "0": "It found no state more than 0.05 eV lower."}}}, "HSE06": {"method": {"name": "HSE06 supercell at one k-point, with the atoms relaxed from where r²SCAN+rVV10 left them after a search in PBEsol, and corrected for its size, with r²SCAN+rVV10's changes of energy in a larger supercell of 100 atoms at four k-points", "program": "Our DFT code, after the semilocal runs in VASP 6.6.1, with our own scripts for the search, the relaxations and the size correction", "known_error": "As it's run here, against 33 measured levels of 4d and 5d metals on a site (21 in Si or Ge), this method was 0.12 eV off on average, or 10% of the gap (32% at worst), and mostly too high, where guessing mid-gap is 26% off. Any that it didn't find in the gap (6) count as at its edge. That passed our mark. For impurities of all sorts it missed our pass mark in Ge, since it lacked over a fifth of the levels and it often mistook the change from one guest to another: 30 levels were 24% of the gap off on average, and mostly too high. The tests of the method as it's run here weren't blind: the calculation, and our rules for which values count, were refined after results on those cases had been seen, though nothing was fitted to them."}, "values": {"host_band_gap_eV": 0.33, "stable_charges": [1, 0], "transition_levels": [{"charges": "+1/0", "above_valence_band_eV": 0.12, "below_conduction_band_eV": 0.21}]}}, "DD-RSH-CAM": {"method": {"name": "DD-RSH-CAM supercell at one k-point, with the atoms relaxed from where r²SCAN+rVV10 left them after a search in PBEsol, and corrected for its size, with r²SCAN+rVV10's changes of energy in a larger supercell of 100 atoms at four k-points", "program": "Our DFT code, after the semilocal runs in VASP 6.6.1, with our own scripts for the search, the relaxations and the size correction", "known_error": "As it's run here, against 31 measured levels of 4d and 5d metals on a site (21 in Si or Ge), this method was 0.17 eV off on average, or 13% of the gap (32% at worst), and mostly too high, where guessing mid-gap is 25% off. Any that it didn't find in the gap (6) count as at its edge. That passed our mark. It gave no value for 2 more. For impurities of all sorts it missed our pass mark in Ge, since it lacked over a fifth of the levels and it often mistook the change from one guest to another: 30 levels were 23% of the gap off on average, and mostly too high. The tests of the method as it's run here weren't blind: the calculation, and our rules for which values count, were refined after results on those cases had been seen, though nothing was fitted to them."}, "values": {"host_band_gap_eV": 0.56, "stable_charges": [1, 0], "transition_levels": [{"charges": "+1/0", "above_valence_band_eV": 0.11, "below_conduction_band_eV": 0.45}]}}}, "agreement": "The functionals r²SCAN+rVV10, HSE06 and DD-RSH-CAM agree that this defect can turn positive (a donor level), and that it is stable at a charge of +1 and 0. A level counts here however deep it is, and needn't dope the crystal. The one level that can be compared is (+1/0): r²SCAN+rVV10, HSE06 and DD-RSH-CAM put it 74%, 36% and 20% of the way up their gaps, and differ by 54% of the gap. These results aren't independent: the hybrids start from r²SCAN+rVV10's structures and spins, or from each other's, and try no other charge, and r²SCAN+rVV10 takes HSE06's band edges.", "formation_energy_from_the_elements_in_mid_gap": {"about": "The guest comes from its element at 0 K, and any atom that it replaces returns to its own, so no compound limits their chemical potentials. The Fermi level is in the middle of HSE06's gap, and each method has its own lowest charge there. The elements have r²SCAN's structures and magnetic orders in each method, but for weak moments and moves worth under 0.05 eV, and any change that r²SCAN found in a larger supercell is added in each. Unless it's noted otherwise, the r²SCAN and rev-vdW-DF2 values are VASP's, shifted by our DFT code's difference from it on single points in r²SCAN. The HSE06 value comes from the same code and supercells as its levels, with no dispersion forces. The rev-vdW-DF2 value comes from single points in VASP on r²SCAN's structures and spins, at each charge within 0.5 eV of the lowest in r²SCAN. HSE06's and rev-vdW-DF2's formation energies haven't been checked against measurements. The charge in mid-gap is +1 in r²SCAN+rVV10, 0 in HSE06, +1 in rev-vdW-DF2. HSE06's value rests on elemental Mo, and a hybrid is poorly suited to a metal with partly filled d bands.", "r²SCAN+rVV10": {"program": "VASP, shifted towards our DFT code", "charge": 1, "energy_eV": 1.97}, "HSE06": {"program": "our DFT code", "charge": 0, "energy_eV": 1.61, "by_charge_with_fermi_level_at_valence_band_top_eV": {"+1": 1.48, "0": 1.61}}, "rev-vdW-DF2": {"program": "VASP, shifted towards our DFT code", "charge": 1, "energy_eV": 2.45}, "agreement": {"on_the_sign": "they agree", "spread_eV": 0.84, "spread_as_percent_of_the_mean_size": 42}}, "explaining_quantities": {"about": "These are for the first supercell, and the charges that came out stable, except those whose energy is only an estimate. Each functional relaxes from the last one's structure, and stops once it's predicted to gain under 8 meV more (16 in r²SCAN, after its first step), so distances may be a few hundredths of an Å off its own minimum, or still the last one's. One k-point can split bonds that should be equal, by as much as 6% for a soft centre in a narrow gap, and so a splitting of that size doesn't show a real distortion. A guest's move off its site may be false too. Orbitals are Kohn–Sham ones at the supercell's one k-point, which misses the band edges, and count from that functional's own valence-band top with no correction for the cell's charge, so they aren't transition levels. The nearest atoms needn't all be bonded.", "host_band_edges_on_r²SCAN+rVV10's_structure_with_the_mean_potentials_aligned": {"r²SCAN+rVV10": {"valence_band_top_eV": 0.0, "conduction_band_bottom_eV": 0.03}, "HSE06": {"valence_band_top_eV": -0.16, "conduction_band_bottom_eV": 0.11}}, "host_static_permittivity_in_r²SCAN_principal_values": [12.6, 22.2, 22.2], "r²SCAN+rVV10": {"moments_and_shares": "within VASP's atomic spheres", "nearest_atoms_of_the_replaced_atom_Å": {"O": [2.22, 2.22, 2.22, 2.22]}, "by_charge": {"+1": {"nearest_atoms_Å": {"O": [1.97, 1.98, 2.1, 2.11]}, "guest_off_its_site_Å": 0.28, "largest_move_of_a_host_atom_Å": 0.14, "the_cell's_moment_μB": 3, "moment_on_the_guest_μB": 2.35, "highest_filled_orbital": {"eV": -0.31, "percent_on_the_guest": 42}, "lowest_empty_orbital": {"eV": 0.51, "percent_on_the_guest": 56}}, "0": {"nearest_atoms_Å": {"O": [2.09, 2.09, 2.1, 2.1]}, "guest_off_its_site_Å": 0.31, "largest_move_of_a_host_atom_Å": 0.09, "the_cell's_moment_μB": 4, "moment_on_the_guest_μB": 2.92, "highest_filled_orbital": {"eV": 0.02, "percent_on_the_guest": 42}, "lowest_empty_orbital": {"eV": 0.84, "percent_on_the_guest": 20}}}}, "HSE06": {"moments_and_shares": "Hirshfeld's and Voronoi's, in our DFT code", "nearest_atoms_of_the_replaced_atom_Å": {"O": [2.21, 2.21, 2.21, 2.21]}, "by_charge": {"+1": {"nearest_atoms_Å": {"O": [1.95, 1.95, 2.09, 2.09]}, "guest_off_its_site_Å": 0.34, "largest_move_of_a_host_atom_Å": 0.13, "the_cell's_moment_μB": 3, "moment_on_the_guest_μB": 2.44, "highest_filled_orbital": {"eV": -0.49, "percent_on_the_guest": 9}, "lowest_empty_orbital": {"eV": 1.04, "percent_on_the_guest": 26}}, "0": {"nearest_atoms_Å": {"O": [2.08, 2.09, 2.09, 2.09]}, "guest_off_its_site_Å": 0.45, "largest_move_of_a_host_atom_Å": 0.09, "the_cell's_moment_μB": 4, "moment_on_the_guest_μB": 3.17, "highest_filled_orbital": {"eV": -0.17, "percent_on_the_guest": 19}, "lowest_empty_orbital": {"eV": 1.26, "percent_on_the_guest": 12}}}}, "DD-RSH-CAM": {"moments_and_shares": "Hirshfeld's and Voronoi's, in our DFT code", "nearest_atoms_of_the_replaced_atom_Å": {"O": [2.2, 2.2, 2.2, 2.2]}, "by_charge": {"+1": {"nearest_atoms_Å": {"O": [1.94, 1.95, 2.08, 2.09]}, "guest_off_its_site_Å": 0.36, "largest_move_of_a_host_atom_Å": 0.13, "the_cell's_moment_μB": 3, "moment_on_the_guest_μB": 2.5, "highest_filled_orbital": {"eV": -0.47, "percent_on_the_guest": 3}, "lowest_empty_orbital": {"eV": 1.27, "percent_on_the_guest": 25}}, "0": {"nearest_atoms_Å": {"O": [2.09, 2.09, 2.09, 2.09]}, "guest_off_its_site_Å": 0.51, "largest_move_of_a_host_atom_Å": 0.1, "the_cell's_moment_μB": 4, "moment_on_the_guest_μB": 3.25, "highest_filled_orbital": {"eV": -0.23, "percent_on_the_guest": 10}, "lowest_empty_orbital": {"eV": 1.5, "percent_on_the_guest": 11}}}}}, "structure": {"host": {"relaxed_in": "r²SCAN+rVV10", "relaxed_by": "our DFT code", "origin_choice": 2, "cell": {"a": 3.795, "c": 4.767}, "sites": [["Sn", "2c", 0.25, 0.25, 0.2403], ["O", "2a", 0.75, 0.25, 0]], "starting_structure": "a measured one from the Crystallography Open Database"}, "defect_in_r²SCAN+rVV10": {"supercell_vectors_Å": [[7.589, -3.795, 4.767], [3.795, 7.589, -4.767], [-3.795, 7.589, 4.767]], "the_16_nearest_atoms_from_the_guest_by_charge_Å": {"+1": [["O", 1.8, -0.01, -0.82], ["O", -1.79, 0.0, -0.84], ["O", 0.0, 1.96, -0.77], ["O", 0.01, -1.97, -0.75], ["Sn", 1.89, 1.94, -2.02], ["Sn", -1.89, 1.96, -2.01], ["Sn", 1.9, -1.96, -2.01], ["Sn", -1.89, -1.97, -2.0], ["Sn", -1.86, -1.83, 2.72], ["Sn", -1.86, 1.82, 2.74], ["Sn", 1.87, 1.84, 2.72], ["Sn", 1.87, -1.89, 2.73], ["Sn", -3.83, 0.0, 0.28], ["Sn", 3.83, 0.01, 0.3], ["Sn", 0.02, 3.88, 0.27], ["Sn", 0.02, -3.88, 0.29]], "0": [["O", 1.94, -0.01, -0.78], ["O", -1.94, 0.0, -0.77], ["O", 0.01, 1.94, -0.79], ["O", -0.01, -1.95, -0.78], ["Sn", 1.93, -1.93, -1.96], ["Sn", 1.92, 1.92, -1.97], ["Sn", -1.93, 1.93, -1.96], ["Sn", -1.94, -1.93, -1.95], ["Sn", 1.87, 1.86, 2.7], ["Sn", -1.87, -1.86, 2.73], ["Sn", 1.87, -1.87, 2.73], ["Sn", -1.88, 1.87, 2.73], ["Sn", 3.81, 0.0, 0.34], ["Sn", 0.01, -3.83, 0.33], ["Sn", 0.02, 3.84, 0.31], ["Sn", -3.83, 0.03, 0.34]]}}}, "notes": {"on all the methods": ["Charges from +4 to −4 were calculated, in a supercell of 48 atoms whose images lie 9.7 Å apart. There, at one mean-value k-point, away from Γ, VASP relaxed 63 defect structures with PBEsol, and then, with r²SCAN+rVV10, the best at each charge that the defect held. A relaxation stops, often at its first step in the second functional, once it is predicted to gain under 4 meV more in the first or 8 meV in the second (16 after its first step), and that gain is counted. One that runs out of steps may have up to 50 meV left. The size correction (after Kumagai and Oba) uses a static permittivity of 13 to 22 by axis. That permittivity may not be converged. Of the structures in PBEsol, 20 began from random distortions, at charges of +2, +1 and 0. Where PBEsol left other forms near the best there, the lowest few were relaxed in r²SCAN+rVV10 too. Last, three in PBEsol began from the best structure of a nearby charge, which led to a lower state at a charge of −1. That stage, with its finds carried to nearby charges, lowered the first supercell's own state by 0.22 eV at −1.", "Only the nearest neighbours are listed, so longer bonds may be left out.", "Every value leaves out spin–orbit coupling.", "The host was relaxed with its symmetry kept. On a coarser k-mesh that both codes took, VASP's gap with the supercell's PAW files differs from our DFT code's in HSE06 by +0.017 eV (+6.2%), and in DD-RSH-CAM by +0.030 eV (+8.4%).", "DD-RSH-CAM's share of exact exchange comes from the electronic permittivity in r²SCAN, and wasn't made self-consistent. Fitted to the screening in the random-phase approximation on r²SCAN's bands, its inverse range is 1.30 Å⁻¹.", "The search can still miss a lower structure. In 91 settled defects of a random sample, twelve further random starting structures at each charge that they held lowered the least energy at some Fermi level by over 0.1 eV in 11, in r²SCAN's first supercell. The median of those falls was 0.4 eV (17% of the gap), and the largest 1.9 eV. Counting unstable charges too, 27 of 424 states fell by over 0.1 eV. This record's values include no such further random structures.", "At a charge of −1, the search's last stage replaced its earlier state, for a gain of under 0.5 eV. That earlier state could still be the lower in a larger supercell or a hybrid.", "To scale any error here, 0.1 eV is 37% of this crystal's gap in HSE06. The tests and other runs of ours that the methods' notes cite mostly used earlier builds of the programs."], "on r²SCAN+rVV10": ["Aligned by the mean electrostatic potential, HSE06's valence-band top lies 0.16 eV below r²SCAN+rVV10's, and its conduction-band bottom 0.08 eV above r²SCAN+rVV10's, whose gap is 0.03 eV with the supercell's settings. Since its bands meet or nearly do, r²SCAN+rVV10's edges needn't be the same states as HSE06's, so whatever rests on them is rough. Unless it is said below, a deep level stays put while those edges move, so its depth changes by that edge's shift.", "With r²SCAN+rVV10, VASP also relaxed the states that are stable or nearly so in a larger supercell, of 100 atoms whose images lie 12.3 Å apart, and corrected them likewise. That changed their energies by +0.14 eV at +2, +0.12 eV at +1 and +0.04 eV at 0. In that cell they and the perfect crystal were last relaxed with four k-points in place of one, which by itself changed their energies by up to 0.04 eV. The results include those changes, while the structures are the first cell's. Any other charge takes the change of the nearest one that was repeated. Counting from the valence-band top, the first cell alone gave (+1/0) not settled. A still larger cell might move the formation energy by up to as much again, either way.", "At a charge of +1, with three unpaired electrons and 89% of the atoms' spin on one Mo, it has 4 O at 1.97 to 2.11 Å, where Sn had 4 O at 2.22 Å, and lies 0.3 Å off the site. At a charge of 0, with four unpaired electrons and 88% of the atoms' spin on one Mo, it has 4 O at 2.09 Å, where Sn had 4 O at 2.22 Å, and lies 0.3 Å off the site.", "These energies put the crystal 40 meV per atom above its competing phases of other formulas, so it is taken as level with them, which narrows the chemical potentials' range or fixes them.", "Where Mo has a partly filled d or f shell, its levels are less sure, since r²SCAN misplaces such a shell.", "With the Fermi level at the valence-band top, the formation energy is 3.44 eV at a charge of +3, 4.59 eV at −2, 5.41 eV at −3 and 6.80 eV at −4. By these runs those charges are never stable, and in a larger cell the defect may not keep them.", "O₂ is taken as no richer than at 1000 K and 1 bar, and all else is at 0 K.", "The chemical potentials rest on energies at 0 K in r²SCAN+rVV10, by our DFT code, of the elements, the host and any competing phases, each relaxed within its symmetry and searched for lower magnetic states in small cells. Those phases were picked from lists of known and predicted crystals by earlier calculations and learned potentials' estimates, so one may have been missed. Unmeasured cells that seem to be only the host with a little of the guest weren't counted."], "on HSE06": ["Our DFT code then relaxed the perfect cell and ten of the defect's structures in HSE06, on the same lattice but without dispersion forces. The perfect cell's atoms moved by up to 0.02 Å, which gained 0.05 eV, and the defect's structures were given the same moves beforehand. The valence-band top and the gap of 0.33 eV are HSE06's by our DFT code for the crystal's own cell, whose atoms were relaxed likewise, but on a k-mesh and with its symmetry kept. That widened the gap by 0.06 eV.", "At each structure's end our DFT code searched for a lower electronic state, with the net spin free. The atoms were held in that search, so it can miss a state that is lower only once they have moved. At a charge of −4 the state that counts is that search's, with opposed moments and no net spin, and lies 0.06 eV below the state with no net spin from which the search began, which is part of its gain on relaxing.", "With r²SCAN+rVV10, VASP also relaxed the states that are stable or nearly so in a larger supercell, of 100 atoms whose images lie 12.3 Å apart, and corrected them likewise. That changed their energies by +0.14 eV at +2, +0.12 eV at +1 and +0.04 eV at 0. In that cell they and the perfect crystal were last relaxed with four k-points in place of one, which by itself changed their energies by up to 0.04 eV. HSE06 wasn't run in that cell, and its energies at those charges are given the same changes. Any other charge takes the change of the nearest one that was repeated.", "As the Fermi level rises through the gap, the defect's charge goes from +1 to 0. (+1/0) lies 0.12 eV above the valence-band top and 0.21 eV below the conduction-band bottom. No negative state was found to be stable in the gap.", "Counting from the valence-band top, the study from r²SCAN+rVV10's energies, in HSE06's gap of 0.27 eV on r²SCAN's structure, has (+1/0) at 0.20 eV.", "At a charge of +1, with three unpaired electrons and 81% of the atoms' spin on one Mo, it has 4 O at 1.95 to 2.09 Å, where Sn had 4 O at 2.21 Å, and lies 0.3 Å off the site. At a charge of 0, with four unpaired electrons and 79% of the atoms' spin on one Mo, it has 4 O at 2.09 Å, where Sn had 4 O at 2.21 Å, and lies 0.5 Å off the site.", "In HSE06 some of the charge is in a band at a charge of +3, so that state is left out.", "The defect's own relaxation in HSE06 gained 0.02 eV at +2, 0.02 eV at +1, 0.04 eV at 0, 0.04 eV at −1, 0.04 eV at −2, 0.03 eV at −3 and 0.10 eV at −4.", "Where Mo has a partly filled d or f shell, its levels are less sure, since its starting structures and spins come from semilocal functionals, and a hybrid too can misplace such a shell."], "on DD-RSH-CAM": ["Our DFT code then relaxed the perfect cell and ten of the defect's structures in DD-RSH-CAM, on the same lattice but without dispersion forces. The perfect cell's atoms moved by up to 0.03 Å, which gained 0.26 eV, and the defect's structures were given the same moves beforehand. The valence-band top and the gap of 0.56 eV are DD-RSH-CAM's by our DFT code for the crystal's own cell, whose atoms were relaxed likewise, but on a k-mesh and with its symmetry kept. That widened the gap by 0.20 eV. DD-RSH-CAM's share of exact exchange falls from 100% at short range to 13% at long range, which is the inverse of the crystal's electronic permittivity, and is half way between at 0.4 Å.", "At each structure's end our DFT code searched for a lower electronic state, with the net spin free. The atoms were held in that search, so it can miss a state that is lower only once they have moved. At a charge of −4 the state that counts is that search's, with two unpaired electrons, and lies 0.36 eV below the state with no net spin from which the search began, which is part of its gain on relaxing.", "With r²SCAN+rVV10, VASP also relaxed the states that are stable or nearly so in a larger supercell, of 100 atoms whose images lie 12.3 Å apart, and corrected them likewise. That changed their energies by +0.14 eV at +2, +0.12 eV at +1 and +0.04 eV at 0. In that cell they and the perfect crystal were last relaxed with four k-points in place of one, which by itself changed their energies by up to 0.04 eV. DD-RSH-CAM wasn't run in that cell, and its energies at those charges are given the same changes. Any other charge takes the change of the nearest one that was repeated.", "As the Fermi level rises through the gap, the defect's charge goes from +1 to 0. (+1/0) lies 0.11 eV above the valence-band top and 0.45 eV below the conduction-band bottom. No negative state was found to be stable in the gap.", "Counting from the valence-band top, the study from r²SCAN+rVV10's energies, in HSE06's gap of 0.3 eV, has (+1/0) at 0.20 eV. That puts (+1/0) 0.07 eV below HSE06's conduction-band bottom.", "At a charge of +1, with three unpaired electrons and 83% of the atoms' spin on one Mo, it has 4 O at 1.94 to 2.09 Å, where Sn had 4 O at 2.20 Å, and lies 0.4 Å off the site. At a charge of 0, with four unpaired electrons and 81% of the atoms' spin on one Mo, it has 4 O at 2.09 Å, where Sn had 4 O at 2.20 Å, and lies 0.5 Å off the site.", "In DD-RSH-CAM some of the charge is in a band at a charge of +3 and +2, so those are left out.", "The defect's own relaxation in DD-RSH-CAM gained 0.03 eV at +1, 0.09 eV at 0, 0.08 eV at −1, 0.07 eV at −2, 0.05 eV at −3 and 0.43 eV at −4.", "Where Mo has a partly filled d or f shell, its levels are less sure, since its starting structures and spins come from semilocal functionals, and a hybrid too can misplace such a shell.", "The level (+1/0) lies so near the valence-band top that the charge +1 may not be stable. In our tests on oxides of Zn, Cd or main-group metals, DD-RSH-CAM's gap was usually wider than the measured one, in nine of them by 0.7 eV on average. So this gap may be too wide, and levels may lie nearer one edge or both than is given."]}, "run_times": ["HSE06 single point, with a search for lower states, in our DFT code (48 atoms): 163 s on 8 vCPUs (AMD EPYC).", "HSE06 relaxation, with a search for lower states, in our DFT code, 11 runs (48 atoms): 127 to 1,954 s each on 8 vCPUs (AMD EPYC, Intel Xeon).", "HSE06 band edges of the host in our DFT code (4 atoms): 5 s on 16 vCPUs (AMD EPYC).", "HSE06 relaxation of the host's own cell in our DFT code (4 atoms): 30 s on 8 vCPUs (Intel Xeon).", "HSE06 band edges of the host in our DFT code (4 atoms): 15 s on 8 vCPUs (AMD EPYC).", "DD-RSH-CAM single point, with a search for lower states, in our DFT code (48 atoms): 249 s on 8 vCPUs (AMD EPYC).", "DD-RSH-CAM relaxation, with a search for lower states, in our DFT code, 11 runs (48 atoms): 233 to 5,471 s each on 8 vCPUs (AMD EPYC, Intel Xeon).", "DD-RSH-CAM band edges of the host in our DFT code (4 atoms): 12 s on 16 vCPUs (AMD EPYC).", "DD-RSH-CAM relaxation of the host's own cell in our DFT code (4 atoms): 20 s on 8 vCPUs (AMD EPYC).", "DD-RSH-CAM band edges of the host in our DFT code (4 atoms): 45 s on 8 vCPUs (Intel Xeon).", "HSE06 single point of a reference in our DFT code, 2 runs (1 to 2 atoms): 21 to 22 s each on 8 vCPUs (AMD EPYC).", "r²SCAN+rVV10 single point, with a search for lower states, in our DFT code, 3 runs (48 atoms): 29 to 75 s each on 8 vCPUs (AMD EPYC).", "r²SCAN+rVV10 single point of a reference in our DFT code, 2 runs (1 to 2 atoms): 4 to 6 s each on 8 vCPUs (Intel Xeon)."]}